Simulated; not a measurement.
{"series": "The ions of ReX4, in the gas", "what_changes": "the ligand X", "about": "These values are gathered from the members' own records, and the series may have further members that aren't given here. A pair of members is compared in the methods that have both. The methods disagree on it if two put it in opposite orders, each by more than any stated margin, and it's otherwise too close to tell if one is within that margin. Signs are counted likewise. A percentage is null where the mean size is within the margin. Agreement between methods doesn't show that they're right.", "quantities": [{"quantity": "the vertical ionisation energy, in eV", "methods_and_checks": ["Single points in PySCF, in a triple-zeta basis with diffuse functions (quadruple zeta for CCSD(T)), on ωB97X-D3(BJ) structures, with a shared spin–orbit shift and, unless the value is vertical, zero-point energy. A member may never have been made. The check that follows covers only the members that are marked as within it. On 24 measured vertical ionisation energies of transition metals' compounds (d⁰ and d¹⁰ halides and oxides, metallocenes and two carbonyls), ωB97M-V is off by a mean of 0.22 eV (2.3%), which passes the limit of 5% that was set beforehand, as do its trends."], "members": [{"member": "ReH4 (X = H)", "ωB97M-V": 8.18, "PBE0-D3(BJ)": 8.06, "r²SCAN-D4": 7.98, "B2GP-PLYP-D3(BJ)": 8.12, "CCSD(T)": 8.12}, {"member": "ReMe4 (X = Me)", "note": "It's within the check.", "ωB97M-V": 6.33, "PBE0-D3(BJ)": 6.16, "r²SCAN-D4": 5.98, "B2GP-PLYP-D3(BJ)": 6.24, "CCSD(T)": 6.31}, {"member": "ReF4 (X = F)", "note": "CCSD(T) is unsure, since its triples move it by 0.66 eV for this value.", "ωB97M-V": 11.06, "PBE0-D3(BJ)": 10.94, "r²SCAN-D4": 10.49, "B2GP-PLYP-D3(BJ)": 10.82, "CCSD(T)": 10.95}, {"member": "ReCl4 (X = Cl)", "ωB97M-V": 8.94, "PBE0-D3(BJ)": 8.74, "r²SCAN-D4": 8.45, "B2GP-PLYP-D3(BJ)": 8.58, "CCSD(T)": 8.76}, {"member": "ReBr4 (X = Br)", "ωB97M-V": 8.5, "PBE0-D3(BJ)": 8.22, "r²SCAN-D4": 7.95, "B2GP-PLYP-D3(BJ)": 7.99, "CCSD(T)": 8.23}, {"member": "ReI4 (X = I)", "note": "ωB97M-V is 0.38 eV from CCSD(T) for this value, so the main value is unsure.", "ωB97M-V": 7.87, "PBE0-D3(BJ)": 7.54, "r²SCAN-D4": 7.29, "B2GP-PLYP-D3(BJ)": 7.21, "CCSD(T)": 7.49}, {"member": "Re(OH)4 (X = OH, hydroxo)", "note": "In ωB97M-V, Re(OH)4⁺ at the neutral's structure is a mixture of spins (⟨S²⟩ is 0.20, against 0.00 for a pure singlet), and no energy is corrected for that.", "ωB97M-V": 8.65, "PBE0-D3(BJ)": 8.49, "r²SCAN-D4": 8.2, "B2GP-PLYP-D3(BJ)": 8.35, "CCSD(T)": 8.48}], "agreement": {"margin": 0.05, "all methods": {"on_each_member's_sign": {"agree": 7, "disagree": 0}, "on_each_pair's_order": {"agree": 20, "disagree": 1}}, "PBE0-D3(BJ) against ωB97M-V": {"on_each_member's_sign": {"agree": 7, "disagree": 0}, "on_each_pair's_order": {"agree": 21, "disagree": 0}, "mean_difference": -0.197, "mean_absolute_difference_as_percent_of_the_mean_size": 2.3, "mean_absolute_difference_in_changes_between_members_as_percent_of_their_mean_size": 5.9}, "r²SCAN-D4 against ωB97M-V": {"on_each_member's_sign": {"agree": 7, "disagree": 0}, "on_each_pair's_order": {"agree": 20, "disagree": 0, "too_close_to_tell": 1}, "mean_difference": -0.456, "mean_absolute_difference_as_percent_of_the_mean_size": 5.4, "mean_absolute_difference_in_changes_between_members_as_percent_of_their_mean_size": 10.0}, "B2GP-PLYP-D3(BJ) against ωB97M-V": {"on_each_member's_sign": {"agree": 7, "disagree": 0}, "on_each_pair's_order": {"agree": 20, "disagree": 1}, "mean_difference": -0.317, "mean_absolute_difference_as_percent_of_the_mean_size": 3.7, "mean_absolute_difference_in_changes_between_members_as_percent_of_their_mean_size": 16.4}, "CCSD(T) against ωB97M-V": {"on_each_member's_sign": {"agree": 7, "disagree": 0}, "on_each_pair's_order": {"agree": 21, "disagree": 0}, "mean_difference": -0.17, "mean_absolute_difference_as_percent_of_the_mean_size": 2.0, "mean_absolute_difference_in_changes_between_members_as_percent_of_their_mean_size": 9.3}}}, {"quantity": "the adiabatic ionisation energy, in eV", "methods_and_checks": ["Single points in PySCF, in a triple-zeta basis with diffuse functions (quadruple zeta for CCSD(T)), on ωB97X-D3(BJ) structures, with a shared spin–orbit shift and, unless the value is vertical, zero-point energy. A member may never have been made. Each ion has the lowest form that any start reached. Other isomers weren't searched for, and may lie lower. The check that follows covers only the members that are marked as within it. On 23 measured adiabatic ionisation energies of transition metals' compounds (small oxides, carbonyls, Cp compounds and three monofluorides), ωB97M-V is off by a mean of 0.22 eV (2.9%), which passes the limit of 5% that was set beforehand, as do its trends."], "members": [{"member": "ReH4 (X = H)", "ωB97M-V": 8.21, "PBE0-D3(BJ)": 8.09, "r²SCAN-D4": 8.01, "B2GP-PLYP-D3(BJ)": 8.15, "CCSD(T)": 8.16}, {"member": "ReMe4 (X = Me)", "ωB97M-V": 6.22, "PBE0-D3(BJ)": 6.03, "r²SCAN-D4": 5.87, "B2GP-PLYP-D3(BJ)": 6.12, "CCSD(T)": 6.22}, {"member": "ReF4 (X = F)", "ωB97M-V": 9.81, "PBE0-D3(BJ)": 9.74, "r²SCAN-D4": 9.56, "B2GP-PLYP-D3(BJ)": 9.74, "CCSD(T)": 9.91}, {"member": "ReCl4 (X = Cl)", "ωB97M-V": 8.37, "PBE0-D3(BJ)": 8.16, "r²SCAN-D4": 7.94, "B2GP-PLYP-D3(BJ)": 8.06, "CCSD(T)": 8.28}, {"member": "ReBr4 (X = Br)", "ωB97M-V": 8.02, "PBE0-D3(BJ)": 7.76, "r²SCAN-D4": 7.55, "B2GP-PLYP-D3(BJ)": 7.58, "CCSD(T)": 7.86}, {"member": "ReI4 (X = I)", "ωB97M-V": 7.63, "PBE0-D3(BJ)": 7.32, "r²SCAN-D4": 7.11, "B2GP-PLYP-D3(BJ)": 7.0, "CCSD(T)": 7.35}, {"member": "Re(OH)4 (X = OH, hydroxo)", "ωB97M-V": 7.22, "PBE0-D3(BJ)": 6.99, "r²SCAN-D4": 6.86, "B2GP-PLYP-D3(BJ)": 7.04, "CCSD(T)": 7.29}], "agreement": {"margin": 0.05, "all methods": {"on_each_member's_sign": {"agree": 7, "disagree": 0}, "on_each_pair's_order": {"agree": 19, "disagree": 1, "too_close_to_tell": 1}}, "PBE0-D3(BJ) against ωB97M-V": {"on_each_member's_sign": {"agree": 7, "disagree": 0}, "on_each_pair's_order": {"agree": 21, "disagree": 0}, "mean_difference": -0.199, "mean_absolute_difference_as_percent_of_the_mean_size": 2.5, "mean_absolute_difference_in_changes_between_members_as_percent_of_their_mean_size": 7.6}, "r²SCAN-D4 against ωB97M-V": {"on_each_member's_sign": {"agree": 7, "disagree": 0}, "on_each_pair's_order": {"agree": 20, "disagree": 1}, "mean_difference": -0.369, "mean_absolute_difference_as_percent_of_the_mean_size": 4.7, "mean_absolute_difference_in_changes_between_members_as_percent_of_their_mean_size": 10.8}, "B2GP-PLYP-D3(BJ) against ωB97M-V": {"on_each_member's_sign": {"agree": 7, "disagree": 0}, "on_each_pair's_order": {"agree": 19, "disagree": 1, "too_close_to_tell": 1}, "mean_difference": -0.256, "mean_absolute_difference_as_percent_of_the_mean_size": 3.2, "mean_absolute_difference_in_changes_between_members_as_percent_of_their_mean_size": 19.5}, "CCSD(T) against ωB97M-V": {"on_each_member's_sign": {"agree": 7, "disagree": 0}, "on_each_pair's_order": {"agree": 21, "disagree": 0}, "mean_difference": -0.0586, "mean_absolute_difference_as_percent_of_the_mean_size": 1.4, "mean_absolute_difference_in_changes_between_members_as_percent_of_their_mean_size": 12.4}}}, {"quantity": "the adiabatic electron affinity, in eV", "methods_and_checks": ["Single points in PySCF, in a triple-zeta basis with diffuse functions (quadruple zeta for CCSD(T)), on ωB97X-D3(BJ) structures, with a shared spin–orbit shift and, unless the value is vertical, zero-point energy. A member may never have been made. Each ion has the lowest form that any start reached. Other isomers weren't searched for, and may lie lower. The check that follows covers only the members that are marked as within it. On 36 measured adiabatic electron affinities of transition metals' compounds (mostly oxides and carbonyls, with only two halides), ωB97M-V is off by a mean of 0.20 eV (9.8%), which passes the limit of 12% that was set beforehand, as do its trends."], "members": [{"member": "ReH4 (X = H)", "ωB97M-V": 1.5, "PBE0-D3(BJ)": 1.46, "r²SCAN-D4": 1.35, "B2GP-PLYP-D3(BJ)": 1.34, "CCSD(T)": 1.55}, {"member": "ReMe4 (X = Me)", "ωB97M-V": 0.72, "PBE0-D3(BJ)": 0.58, "r²SCAN-D4": 0.58, "B2GP-PLYP-D3(BJ)": 0.71, "CCSD(T)": 0.88}, {"member": "ReF4 (X = F)", "note": "The methods disagree on the spin of ReF4⁻: the quintet is lower in PBE0-D3(BJ) and B2GP-PLYP-D3(BJ), by up to 0.10 eV. The relaxed ReF4⁻ is taken as the triplet in every method.", "ωB97M-V": 3.14, "PBE0-D3(BJ)": 2.89, "r²SCAN-D4": 2.85, "B2GP-PLYP-D3(BJ)": 3.08, "CCSD(T)": 3.13}, {"member": "ReCl4 (X = Cl)", "ωB97M-V": 3.66, "PBE0-D3(BJ)": 3.45, "r²SCAN-D4": 3.27, "B2GP-PLYP-D3(BJ)": 3.44, "CCSD(T)": 3.67}, {"member": "ReBr4 (X = Br)", "ωB97M-V": 3.67, "PBE0-D3(BJ)": 3.41, "r²SCAN-D4": 3.22, "B2GP-PLYP-D3(BJ)": 3.31, "CCSD(T)": 3.61}, {"member": "ReI4 (X = I)", "ωB97M-V": 3.67, "PBE0-D3(BJ)": 3.34, "r²SCAN-D4": 3.13, "B2GP-PLYP-D3(BJ)": 3.11, "CCSD(T)": 3.43}, {"member": "Re(OH)4 (X = OH, hydroxo)", "note": "The methods disagree on the spin of Re(OH)4⁻: the quintet is lower in PBE0-D3(BJ), by up to 0.04 eV. The relaxed Re(OH)4⁻ is taken as the triplet in every method.", "ωB97M-V": 1.7, "PBE0-D3(BJ)": 1.56, "r²SCAN-D4": 1.44, "B2GP-PLYP-D3(BJ)": 1.58, "CCSD(T)": 1.69}], "agreement": {"margin": 0.05, "all methods": {"on_each_member's_sign": {"agree": 7, "disagree": 0}, "on_each_pair's_order": {"agree": 17, "disagree": 0, "too_close_to_tell": 4}}, "PBE0-D3(BJ) against ωB97M-V": {"on_each_member's_sign": {"agree": 7, "disagree": 0}, "on_each_pair's_order": {"agree": 18, "disagree": 0, "too_close_to_tell": 3}, "mean_difference": -0.196, "mean_absolute_difference_as_percent_of_the_mean_size": 7.6, "mean_absolute_difference_in_changes_between_members_as_percent_of_their_mean_size": 8.1}, "r²SCAN-D4 against ωB97M-V": {"on_each_member's_sign": {"agree": 7, "disagree": 0}, "on_each_pair's_order": {"agree": 18, "disagree": 0, "too_close_to_tell": 3}, "mean_difference": -0.317, "mean_absolute_difference_as_percent_of_the_mean_size": 12.3, "mean_absolute_difference_in_changes_between_members_as_percent_of_their_mean_size": 12.7}, "B2GP-PLYP-D3(BJ) against ωB97M-V": {"on_each_member's_sign": {"agree": 7, "disagree": 0}, "on_each_pair's_order": {"agree": 17, "disagree": 0, "too_close_to_tell": 4}, "mean_difference": -0.213, "mean_absolute_difference_as_percent_of_the_mean_size": 8.3, "mean_absolute_difference_in_changes_between_members_as_percent_of_their_mean_size": 15.5}, "CCSD(T) against ωB97M-V": {"on_each_member's_sign": {"agree": 7, "disagree": 0}, "on_each_pair's_order": {"agree": 18, "disagree": 0, "too_close_to_tell": 3}, "mean_difference": -0.0143, "mean_absolute_difference_as_percent_of_the_mean_size": 3.0, "mean_absolute_difference_in_changes_between_members_as_percent_of_their_mean_size": 9.5}}}, {"quantity": "the peak of the total cross section for ionisation by electrons, in Å²", "methods_and_checks": ["The binary-encounter-Bethe (BEB) model, on PySCF's Hartree–Fock orbitals with its threshold moved to DFT's ionisation energy, or on G₀W₀'s levels from ωB97X-D3(BJ). Both have core potentials beyond Ne. On 1 measured peak cross section of a transition metal's compound, BEB on Hartree–Fock's levels is off by 0.30 Å² (2.0%), but that is too few to judge."], "members": [{"member": "ReH4 (X = H)", "BEB on Hartree–Fock's levels": 7.42, "BEB on G₀W₀'s levels": 8.66}, {"member": "ReMe4 (X = Me)", "BEB on Hartree–Fock's levels": 18.2, "BEB on G₀W₀'s levels": 21.7}, {"member": "ReF4 (X = F)", "BEB on Hartree–Fock's levels": 7.64, "BEB on G₀W₀'s levels": 9.36}, {"member": "ReCl4 (X = Cl)", "BEB on Hartree–Fock's levels": 15.8, "BEB on G₀W₀'s levels": 18.9}, {"member": "ReBr4 (X = Br)", "BEB on Hartree–Fock's levels": 19.1, "BEB on G₀W₀'s levels": 22.7}, {"member": "ReI4 (X = I)", "BEB on Hartree–Fock's levels": 24.3, "BEB on G₀W₀'s levels": 28.5}, {"member": "Re(OH)4 (X = OH, hydroxo)", "BEB on Hartree–Fock's levels": 11.4, "BEB on G₀W₀'s levels": 14.0}], "agreement": {"BEB on G₀W₀'s levels against BEB on Hartree–Fock's levels": {"on_each_member's_sign": {"agree": 7, "disagree": 0}, "on_each_pair's_order": {"agree": 21, "disagree": 0}, "mean_difference": 2.85, "mean_absolute_difference_as_percent_of_the_mean_size": 19.2, "mean_absolute_difference_in_changes_between_members_as_percent_of_their_mean_size": 16.8}}}, {"quantity": "the mean static electronic polarisability, in Å³", "methods_and_checks": ["ωB97M-V without its VV10 term, in PySCF, with all electrons in x2c-TZVPPall and diffuse functions. The polarisability is the electronic part alone, from the dipole in small static fields. The check that follows covers only the members that are marked as within it. On 16 measured polarisabilities (of hydrides, halides, three metallocenes and OsO4), ωB97M-V is off by a mean of 0.31 Å³ (3.6%), which passes the limit of 6% that was set beforehand, as do its trends."], "members": [{"member": "ReH4 (X = H)", "ωB97M-V": 6.96}, {"member": "ReMe4 (X = Me)", "ωB97M-V": 15.1}, {"member": "ReF4 (X = F)", "ωB97M-V": 5.96}, {"member": "ReCl4 (X = Cl)", "ωB97M-V": 15.1}, {"member": "ReBr4 (X = Br)", "ωB97M-V": 20.0}, {"member": "ReI4 (X = I)", "ωB97M-V": 28.8}, {"member": "Re(OH)4 (X = OH, hydroxo)", "ωB97M-V": 9.49}]}]}